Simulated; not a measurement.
{"formula": "CaMg3Zn8", "space_group": "P3m1", "property": "electric field gradients and quadrupole couplings", "method": {"name": "r²SCAN", "program": "dft", "known_error": "In our tests on 74 crystals, 83 quadrupole couplings of various elements lay typically 10% from the measured ones, and within 25% four times in five, though small ones can be far off."}, "notes": ["The gradients are for atoms at rest. Vzz is the tensor's principal value of largest size. A coupling is the size of eQVzz/h, for the isotope's tabulated quadrupole moment Q (Stone, IAEA, INDC(NDS)-0833, 2021). A site's number counts its element's sites in the structure's order."], "caution": "Some of these results are doubtful; see the notes after them.", "values": {"sites": {"Ca": {"Vzz_1e21_V_per_m2": -0.19, "asymmetry": 0.0, "isotope": "43Ca", "quadrupole_coupling_size_MHz": 0.192, "highest_NQR_line_MHz": 0.041}, "Mg1": {"Vzz_1e21_V_per_m2": 0.07, "asymmetry": 0.0, "isotope": "25Mg", "quadrupole_coupling_size_MHz": 0.337, "highest_NQR_line_MHz": 0.101}, "Mg2": {"Vzz_1e21_V_per_m2": 0.3, "asymmetry": 0.0, "isotope": "25Mg", "quadrupole_coupling_size_MHz": 1.44, "highest_NQR_line_MHz": 0.433}, "Mg3": {"Vzz_1e21_V_per_m2": 0.61, "asymmetry": 0.0, "isotope": "25Mg", "quadrupole_coupling_size_MHz": 2.93, "highest_NQR_line_MHz": 0.878}, "Zn1": {"Vzz_1e21_V_per_m2": -3.31, "asymmetry": 0.0, "Vzz_axis": "along c", "isotope": "67Zn", "quadrupole_coupling_size_MHz": 9.76, "highest_NQR_line_MHz": 2.93}, "Zn2": {"Vzz_1e21_V_per_m2": -0.77, "asymmetry": 0.0, "Vzz_axis": "along c", "isotope": "67Zn", "quadrupole_coupling_size_MHz": 2.26, "highest_NQR_line_MHz": 0.679}, "Zn3": {"Vzz_1e21_V_per_m2": 0.66, "asymmetry": 0.56, "Vzz_axis": "along c", "isotope": "67Zn", "quadrupole_coupling_size_MHz": 1.94, "highest_NQR_line_MHz": 0.551}, "Zn4": {"Vzz_1e21_V_per_m2": -1.77, "asymmetry": 0.4, "Vzz_axis": "at 45° to its shortest bond (to Zn)", "isotope": "67Zn", "quadrupole_coupling_size_MHz": 5.21, "highest_NQR_line_MHz": 1.52}}}, "structure": {"cell": {"a": 5.22, "c": 8.592}, "sites": [["Ca", "1a", 0, 0, 0], ["Mg", "1a", 0, 0, 0.3785], ["Mg", "1b", "1/3", "2/3", 0.4986], ["Mg", "1b", "1/3", "2/3", 0.8661], ["Zn", "1c", "2/3", "1/3", 0.4419], ["Zn", "1c", "2/3", "1/3", 0.9387], ["Zn", "3d", 0.4976, 0.5024, 0.1952], ["Zn", "3d", 0.836, 0.164, 0.6833]], "relaxed_in": "r²SCAN", "starting_structure": "a calculated one from the Alexandria database"}, "ground_state": {"method": "r²SCAN", "program": "dft", "energy_above_hull_meV_per_atom": 20, "magnetic_order": "none"}, "notes_on_the_results": {"notes": ["At Zn2, a coarser mesh of k-points changes the gradient by 24%.", "At Zn3, a coarser mesh of k-points changes the gradient by 12%.", "At Ca, Mg1, Mg2 and Mg3, a coarser mesh of k-points may change the gradient by up to a quarter, or by 0.04 × 10²¹ V/m² where it is small."]}, "run_times": {"this_property": ["r²SCAN single point with electric field gradients (12 atoms, 1,125 k-points): 18 s on 16 vCPUs (AMD EPYC).", "r²SCAN single point with electric field gradients (12 atoms, 450 k-points): 28 s on 4 vCPUs (AMD EPYC).", "Together these used 6.7 vCPU-minutes."]}}